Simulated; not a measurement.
{"formula": "CrCoNi3", "space_group": "P2_1/m", "property": "magnetic ground state among collinear orders", "method": {"name": "r²SCAN", "program": "dft", "known_error": "On metals of V to Ni other than oxides and halides in our tests, it told rightly whether a magnet has a net moment or is an antiferromagnet in 82 of 96, made strong magnets' net moments 14% too large on average, and gave moments to 13 of 22 that have no magnetic order. Its competing phases and elements may have used any of our builds. Put on one zero, their energies agreed within 0.13 meV per atom in nine of ten, but about one magnetic run in fifty ended in another state."}, "notes": ["The moments are spins alone, and a site's is that within a sphere whose radius is about 0.4 of its atom's shortest bond.", "A label such as Ni1 counts that element's sites, in the structure's order.", "Moments that are too large can reverse the polarisation's sign, as they do in iron.", "r²SCAN puts the magnetic metals Cr, Fe and Co too low in energy beside many of their compounds, so one that has been made can seem unstable, most of all where that element is among its competing phases.", "In our tests r²SCAN made most magnetic metals' net moments too large, a few by over half. A weak moment can be several times too large, and even a large one may not be real."], "caution": "Some of these results are doubtful; see the notes after them.", "structure": {"cell": {"a": 4.321, "b": 4.039, "c": 6.671, "beta": 108.98}, "sites": [["Cr", "2e", 0.1351, 0.25, 0.1049], ["Co", "2e", 0.7348, 0.25, 0.3043], ["Ni", "2e", 0.3357, 0.25, 0.5054], ["Ni", "2e", 0.5169, 0.25, 0.8982], ["Ni", "2e", 0.9296, 0.25, 0.6912]], "relaxed_in": "r²SCAN", "starting_structure": "a calculated one from the Alexandria database"}, "values": {"magnetic_order": "ferrimagnetic", "kind_of_order_is_decided_in_this_method": false, "net_moment_μB_per_formula_unit": 3.22, "magnetisation_T": 0.68, "site_moments_μB": {"Cr": [2.41, -2.57], "Co": [1.93, 1.87], "Ni1": [0.74, 0.69], "Ni2": [0.55, 0.31], "Ni3": [0.65, 0.48]}, "spin_polarisation_at_fermi_level_percent": -47, "list_of_orders": [{"order": "the ground state's order (spins opposed in none of the Ni1–Ni1 pairs at 2.48 Å, half of the Co–Cr pairs at 2.50 Å and half of the Cr–Ni1 pairs at 2.53 Å)", "energy_meV_per_magnetic_atom": -83}, {"order": "spins opposed in none of the Ni1–Ni1 pairs at 2.48 Å, all of the Co–Cr pairs at 2.50 Å and all of the Cr–Ni1 pairs at 2.53 Å", "energy_meV_per_magnetic_atom": -80}, {"order": "spins opposed in all of the Ni1–Ni1 pairs at 2.48 Å, half of the Co–Cr pairs at 2.50 Å and all of the Cr–Ni1 pairs at 2.53 Å (0.5 μB on Ni)", "energy_meV_per_magnetic_atom": -66}, {"order": "parallel spins", "energy_meV_per_magnetic_atom": 0}, {"order": "Co opposed to Cr (spins opposed in none of the Ni1–Ni1 pairs at 2.48 Å, all of the Co–Cr pairs at 2.50 Å and all of the Cr–Ni1 pairs at 2.53 Å)", "energy_meV_per_magnetic_atom": 7.2}]}, "ground_state": {"method": "r²SCAN", "program": "dft", "energy_above_hull_meV_per_atom": 86}, "notes_on_the_results": {"notes": ["By their coarse meshes of k-points, the list's energies can be several meV off.", "The polarisation is averaged over about 0.1 eV, and is negative since it favours the minority spin.", "The magnetic order is undecided, since the lowest states are too close to rank with confidence. One of them has opposed spins and no net moment, and the values are for another. Spins are parallel out to 2.44 Å, and opposed in all of the Cr–Ni2 pairs at 2.47 Å and in none of the Co–Ni2 pairs at 2.48 Å. That leaves out the Ni atoms with smaller moments.", "This is the lowest state found from 64 collinear starts. The list's distances and energies, per magnetic atom, are from rougher runs with fewer k-points, on one structure close to the final one. With the two compared states relaxed and with the full k-points, this state lies 72 meV per magnetic atom below parallel spins. The list leaves out further states, from −42 up. The atoms that count as magnetic here are all of the Cr, all of the Co and 2/3 of the Ni.", "By our own fit to the orders' energies, the couplings compete. So a non-collinear order, which this search leaves out, may be lower.", "In its magnetic order, a distortion shifts atoms by up to 0.02 Å, which is averaged out in the structure that is given."]}}